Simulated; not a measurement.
{"formula": "BaAl4O7", "space_group": "Pnma", "property": "Bader charges", "method": {"name": "r²SCAN, with Bader's analysis of the density", "program": "our DFT code", "known_error": "In our tests on over 100 crystals, our DFT code's and VASP's mean charges of an element differed by 0.01 e in the median, and by about 0.3 e at most, in perchlorates, where our DFT code's match a calculation with all the electrons."}, "notes": ["Sites are numbered by element in the order of the structure's list, and are given only where an element's atoms differ by 0.05 e or more.", "A Bader charge is not an oxidation state: in a salt it's usually smaller, and in an alloy it also counts how the atoms share the space.", "Our own script averages the atoms' charges, and gives any maximum of the density on a bond between two like atoms of a non-metal or metalloid to those atoms.", "The remaining notes are on the crystal's structure and ground state.", "The gap in r²SCAN is typically 20 to 30% too narrow, by our tests."], "values": {"mean_charges_e": {"Ba": 1.65, "Al": 2.57, "O": -1.7}, "charges_of_unlike_sites_e": {"O1": -1.69, "O2": -1.68, "O3": -1.74, "O4": -1.69}, "mean_basin_volumes_Å3": {"Ba": 25.1, "Al": 3.5, "O": 17.8}}, "structure": {"cell": {"a": 5.564, "b": 12.787, "c": 9.199}, "sites": [["Ba", "4c", 0.1293, 0.25, 0.0478], ["Al", "8d", 0.1293, 0.127, 0.6856], ["Al", "8d", 0.1785, 0.0752, 0.3377], ["O", "4c", 0.0564, 0.25, 0.7511], ["O", "8d", 0.0941, 0.6241, 0.726], ["O", "8d", 0.1641, 0.5642, 0.3092], ["O", "8d", 0.2417, 0.117, 0.5122]], "relaxed_in": "r²SCAN", "starting_structure": "a calculated one from the Materials Project"}, "ground_state": {"method": "r²SCAN", "program": "our DFT code", "energy_above_hull_meV_per_atom": 17, "magnetic_order": "none"}, "run_times": {"this_property": ["Our DFT code, r²SCAN single point with Bader charges (48 atoms, 60 k-points): 22 s on 16 vCPUs (AMD EPYC)."]}}